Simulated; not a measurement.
{"formula": "La2HfIr4Ge3", "space_group": "P-4m2", "property": "orbital make-up of the electronic states", "method": {"name": "r²SCAN, with Löwdin's projections of the states", "program": "our DFT code", "known_error": "In our tests on 61 crystals, our DFT code and VASP agreed within 0.05 eV on a centre and 1 point on a share nine times in ten, but another choice of orbitals often changes a share by 10 to 60% of itself, and typically moves a centre by 0.1 eV, or by 0.3 for an early metal's d and 0.7 for a metal's p."}, "notes": ["Our DFT code projects the states on free atoms' orbitals, made orthogonal by Löwdin's method, and our own script averages over energy, so counts and shares are approximate.", "A shell's centre is the mean energy of the middle 80% of its filled states, over all its element's atoms, and its marks are the means around their 10% and 90% points. Its count includes its share of the bonds, so a formally empty shell has one too.", "Energies are from the Fermi level, and states are counted down to −12 eV, or −17 for La 5d, Hf 5d, Ge 4s and Ge 4p. A shell may have gaps between its marks, so its centre is a mean and needn't be a level. Weight in a distant band can pull a mark far out, and the centre too.", "Densities of states are of both spins, and are converged to about 5%, except beside narrow peaks and in dips. Those at the Fermi level are averaged over about 0.1 eV, so beside a steep edge they take in its tail.", "The rest of the states lies in shells that aren't named, such as most elements' outer s, or in no orbital, as between the atoms. Most metals' empty p shells aren't projected on, so their neighbours' counts and shares take in part of that weight.", "The d shell of La is wide enough to take in part of the neighbours' states, so its weight in the filled states and at the Fermi level can be too high.", "The f shell of La is empty in the free atom, so its count is mixed in from other states, and its weight in the filled states and at the Fermi level depends much on the projection.", "These states are calculated without spin–orbit coupling, which would split Hf 5d and Ir 5d."], "structure": {"cell": {"a": 4.214, "c": 10.902}, "sites": [["La", "2g", 0, 0.5, 0.2619], ["Hf", "1a", 0, 0, 0], ["Ir", "1c", 0.5, 0.5, 0.5], ["Ir", "1d", 0, 0, 0.5], ["Ir", "2g", 0, 0.5, 0.8539], ["Ge", "1b", 0.5, 0.5, 0], ["Ge", "2g", 0, 0.5, 0.6233]], "relaxed_in": "r²SCAN", "starting_structure": "a calculated one from the Alexandria database"}, "values": {"filled_shells": {"La 5d": {"electrons_per_atom": 2.1, "centre_eV": -2.82, "lower_mark_eV": -7.5, "upper_mark_eV": -0.4}, "La 4f": {"electrons_per_atom": 0.2, "centre_eV": -2.12, "lower_mark_eV": -4.7, "upper_mark_eV": -0.3}, "Hf 5d": {"electrons_per_atom": 2.9, "centre_eV": -2.99, "lower_mark_eV": -6.2, "upper_mark_eV": -0.5}, "Ir 5d": {"electrons_per_atom": 8.0, "centre_eV": -3.04, "lower_mark_eV": -5.0, "upper_mark_eV": -1.4}, "Ge 4s": {"electrons_per_atom": 1.3, "centre_eV": -9.54, "lower_mark_eV": -10.5, "upper_mark_eV": -4.4}, "Ge 4p": {"electrons_per_atom": 2.8, "centre_eV": -3.92, "lower_mark_eV": -6.0, "upper_mark_eV": -0.9}}, "states_at_the_fermi_level_per_eV_per_atom": 0.4, "mean_states_per_eV_per_atom_in_ranges_from_the_fermi_level": {"−1.5 to 0 eV": 0.51, "−0.3 to 0 eV": 0.47, "0 to 0.3 eV": 0.41, "0 to 1.5 eV": 0.52}, "shares_at_the_fermi_level_percent": {"Ir 5d": 27, "La 5d": 24, "Ge 4p": 22, "Hf 5d": 12, "La 4f": 4, "Ge 4s": 2, "the rest": 8}, "states_at_the_fermi_level_per_eV_per_atom_of_its_element": {"La 5d": 0.49, "La 4f": 0.081, "Hf 5d": 0.5, "Ir 5d": 0.28, "Ge 4s": 0.031, "Ge 4p": 0.29}}, "ground_state": {"method": "r²SCAN", "program": "our DFT code", "energy_above_hull_meV_per_atom": 15, "magnetic_order": "none"}, "notes_on_the_results": {"notes": ["Within 1.5 eV of the Fermi level the density of states, per eV and atom and averaged over about 0.1 eV, is highest (1.00) at +0.65 eV. It stays above half of that from +0.28 to +0.88 eV. Within 1.5 eV of the Fermi level it is lowest (0.31) at +1.40 eV."]}, "run_times": {"this_property": ["Our DFT code, r²SCAN single point with density of states (10 atoms, 324 k-points, 1,536-point k-mesh for the density of states): 40 s on 16 vCPUs (AMD EPYC)."]}}